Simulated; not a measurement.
{"material": "amorphous SiO₂/largely crystalline HfO₂ with an oxide layer of 75% Ce and 25% Ga", "family": "dipole layers between amorphous silica and largely crystalline hafnia", "design": {"dopant": "Ce", "codopant": "Ga", "share": 25}, "added_cations_1e14_per_cm2": {"Ce": 5.44, "Ga": 1.81}, "method": "Learned potentials made this structure. NEP89 quenched the two films, and PET-MAD relaxed them, and then, with every mass set to 25 u, melted the middle of the stack at 5000 K, held it at 3200 K for 4.5 ps, cooled it to 1400 K in 9 ps and then to 100 K, and relaxed it. r²SCAN at 500 eV (PAW, Γ point, dipole correction) then relaxed it for up to 12 steps, towards 0.12 eV/Å. Atoms tagged 0 stayed where the potentials put them, and those tagged 2 moved as one body. The undoped stacks' and crystalline oxides' values were calculated beforehand in the DFT code, with the same PAW files. A threshold shift is the vacuum step of a blank, which is the same stack with a layer of HfO₂, less this stack's.", "check_against_measurements": "This method missed its check: for six elements, differences between mean shifts were 0.32 V off, where 0.25 was allowed and predicting no change gives 0.44. That supports a large change's direction, and not its size. The other quantities are unchecked. No measured shift was compared for Ce. No measured shift was compared for Ga.", "limits": "There is no silicon channel, gate metal or fixed charge, and the layer was put at the interface by hand. The potentials have no explicit long-range electrostatics. PET-MAD's energies favour large dipoles more than r²SCAN's do, so it probably exaggerates differences between layers. The slab's free faces can set its gap. The melt's height is fixed by an assumed volume for each oxide, which the added thickness mostly repeats.", "note": "This is one small glass. Its step scatters from glass to glass by 0.6 to 1.2 V, depending on the layer, so only the mean of many is a prediction. A state's shares are as the DFT code divides it among the atoms, and another division would give other shares.", "zero_of_the_shifts": "The blank only adds HfO₂ to HfO₂, which should shift nothing, yet its vacuum step lies 0.26 ± 0.05 V from that of the stack with no layer, for an unknown cause. So the zero of these shifts is unsure by about that much, and those from the blank were mostly more negative than the measured ones.", "threshold_shift_of_all_cells_V": {"mean": -0.463, "standard_error": 0.065, "cells": 123, "mean_from_the_stack_with_no_layer": -0.201}, "r2SCAN": {"vacuum_step_hafnia_less_silica_eV": -1.377, "slab_gap_eV": 0.992, "highest_filled_state_shares": {"O": 0.94, "Si": 0.0, "Hf": 0.04, "Ga": 0.0, "Ce": 0.01}, "lowest_empty_state_shares": {"O": 0.04, "Si": 0.0, "Hf": 0.0, "Ga": 0.0, "Ce": 0.96}, "threshold_shift_V": -0.085, "largest_force_left_eV_per_angstrom": 0.111, "dopants": {"Ce": {"effective_coordination_number": 4.95, "oxygen_bond_angstrom": 2.249, "share_of_its_oxygens_on_Si": 0.52, "share_of_its_oxygens_on_Hf": 0.59}, "Ga": {"effective_coordination_number": 4.46, "oxygen_bond_angstrom": 1.89, "share_of_its_oxygens_on_Si": 0.44, "share_of_its_oxygens_on_Hf": 0.56}}, "Si_O_Si_bridges": 39, "oxygens_on_one_Si": 18, "O_O_bonds": 0}, "structure_from_the_learned_potentials": {"cell_angstrom": [10.5, 10.5, 29.0], "elements": "O Si O O O O O O O O O O O Si Si Si O O Si Si O O O O Si Si O Si Si O Si O Si O O O O Si O Si Si O O O Si O O O O O Si O O O O O O O Si O Si O Si O O Si Si Si Si O O O Hf O O Hf Hf O O O O O O O O O O O O Hf O O O Hf O Hf O O O O O O Hf O Hf O O Hf Hf Hf O O Hf O O O Hf Hf O O O O Hf O Hf Hf O Hf O Hf O Hf O O Hf Hf O O O Hf O O O Hf O O O Ga Ce O O Ce O O Ce O O O O Ga O O O Ce Ce O Ce", "tags": "01100111000100001100110111110001100100111000001010010110000111100011001111121122222111212221111211212221112211212222112211212122112221122211121211111111111111111111111", "positions_angstrom": [[9.02, 7.674, 5.991], [4.516, 6.743, 11.221], [3.355, 5.777, 10.576], [6.569, 7.898, 8.601], [5.704, 0.952, 7.642], [9.1, 10.09, 15.607], [4.777, 6.241, 12.73], [2.808, 1.746, 9.492], [7.184, 9.766, 6.053], [5.627, 4.313, 5.425], [6.888, 3.154, 7.309], [0.555, 2.265, 10.882], [9.786, 10.264, 5.95], [10.114, 6.482, 6.329], [3.222, 9.884, 6.271], [6.782, 3.162, 5.681], [1.735, 9.104, 12.608], [2.151, 6.763, 13.708], [4.653, 4.762, 6.69], [9.652, 3.538, 5.965], [5.797, 6.323, 10.365], [1.875, 9.93, 10.189], [3.261, 10.345, 7.823], [5.374, 2.609, 9.71], [4.197, 1.074, 15.128], [2.031, 6.186, 9.684], [2.708, 6.906, 17.103], [2.21, 8.612, 11.116], [9.175, 4.836, 8.587], [6.327, 1.685, 5.191], [5.993, 0.391, 6.119], [6.916, 10.36, 9.771], [9.196, 0.234, 14.096], [0.166, 2.249, 5.824], [3.303, 5.57, 6.266], [1.337, 7.34, 10.617], [5.41, 5.811, 7.656], [2.508, 6.942, 6.683], [8.178, 1.521, 14.181], [6.79, 2.317, 13.672], [7.618, 9.005, 9.278], [2.224, 7.022, 8.276], [3.272, 8.268, 6.191], [9.987, 6.098, 7.921], [8.67, 9.215, 6.481], [1.891, 0.118, 5.65], [8.363, 8.382, 10.602], [4.352, 3.371, 7.527], [7.127, 3.851, 14.138], [10.084, 5.055, 5.519], [0.534, 0.724, 6.353], [9.55, 4.318, 10.091], [1.067, 7.062, 5.972], [4.316, 0.628, 11.199], [3.618, 0.972, 19.976], [8.748, 9.251, 8.103], [8.274, 3.358, 5.11], [9.363, 3.619, 7.549], [5.638, 2.512, 8.116], [6.588, 1.858, 12.165], [7.923, 8.613, 12.162], [5.505, 1.852, 14.594], [0.479, 3.899, 10.76], [4.597, 10.316, 5.551], [0.81, 0.624, 7.983], [6.348, 6.304, 8.856], [4.05, 2.082, 10.534], [1.535, 8.203, 14.058], [2.168, 0.381, 8.872], [7.698, 5.417, 8.851], [3.802, 8.218, 11.079], [1.382, 4.715, 9.609], [3.968, 5.335, 16.925], [3.794, 3.675, 20.206], [10.499, 0.766, 20.262], [1.939, 0.765, 23.458], [9.16, 7.897, 15.998], [2.358, 9.034, 15.212], [3.688, 7.164, 23.89], [3.688, 9.971, 23.83], [7.187, 9.973, 23.838], [7.19, 1.914, 23.888], [3.689, 4.722, 23.836], [5.48, 1.039, 18.332], [7.233, 3.684, 20.242], [0.125, 3.465, 20.201], [8.929, 4.768, 21.882], [0.007, 8.114, 14.513], [8.938, 7.49, 22.074], [8.938, 0.768, 23.46], [5.437, 10.016, 21.877], [2.986, 1.075, 14.039], [8.325, 0.91, 18.767], [5.12, 10.077, 19.785], [7.185, 8.224, 15.382], [1.939, 6.016, 23.462], [0.227, 0.798, 13.969], [4.824, 10.153, 15.652], [8.928, 10.017, 21.876], [2.437, 9.386, 17.985], [7.187, 4.724, 23.844], [5.438, 4.768, 21.881], [5.44, 0.766, 23.462], [5.136, 3.831, 17.952], [5.659, 4.787, 19.684], [0.237, 5.943, 19.513], [3.688, 1.912, 23.888], [0.19, 3.352, 22.362], [10.101, 2.03, 18.667], [1.917, 4.663, 19.75], [1.936, 4.764, 21.88], [7.453, 6.203, 19.61], [3.691, 8.602, 22.359], [1.94, 2.237, 22.071], [5.439, 7.489, 22.077], [1.936, 10.012, 21.875], [3.887, 8.513, 16.573], [8.996, 4.946, 19.768], [0.186, 9.972, 23.828], [0.19, 7.164, 23.888], [0.4, 8.718, 20.1], [8.895, 9.757, 12.847], [0.189, 8.601, 22.358], [2.561, 4.131, 17.901], [7.189, 3.357, 22.365], [9.081, 9.778, 19.598], [7.19, 7.166, 23.89], [3.69, 3.353, 22.362], [4.851, 6.923, 15.761], [3.767, 2.321, 18.376], [0.19, 1.913, 23.887], [8.937, 6.018, 23.465], [5.441, 2.24, 22.076], [7.075, 8.998, 20.186], [1.413, 7.503, 18.64], [5.44, 6.017, 23.466], [8.939, 2.241, 22.074], [0.188, 4.722, 23.833], [3.594, 8.936, 20.287], [1.826, 10.448, 19.758], [1.718, 1.673, 18.52], [1.939, 7.486, 22.073], [0.024, 10.34, 17.985], [7.188, 8.606, 22.362], [3.63, 4.504, 15.102], [3.414, 2.987, 11.725], [8.178, 8.681, 17.895], [6.11, 0.246, 11.373], [2.927, 4.863, 13.199], [0.006, 7.406, 17.308], [2.767, 6.356, 19.63], [6.604, 6.532, 14.377], [6.415, 9.198, 12.306], [10.403, 2.177, 16.569], [6.969, 0.231, 16.903], [9.099, 3.839, 18.119], [5.338, 6.31, 18.36], [8.45, 5.901, 15.727], [3.406, 1.64, 16.453], [6.721, 7.66, 18.666], [7.963, 7.181, 12.908], [7.4, 2.259, 16.604], [5.419, 8.953, 18.027], [8.669, 3.661, 15.895], [1.731, 1.24, 12.318], [0.939, 4.338, 12.268], [1.138, 0.447, 16.323]]}, "structure_after_r2SCAN": {"cell_angstrom": [10.5, 10.5, 29.0], "elements": "O Si O O O O O O O O O O O Si Si Si O O Si Si O O O O Si Si O Si Si O Si O Si O O O O Si O Si Si O O O Si O O O O O Si O O O O O O O Si O Si O Si O O Si Si Si Si O O O Hf O O Hf Hf O O O O O O O O O O O O Hf O O O Hf O Hf O O O O O O Hf O Hf O O Hf Hf Hf O O Hf O O O Hf Hf O O O O Hf O Hf Hf O Hf O Hf O Hf O O Hf Hf O O O Hf O O O Hf O O O Ga Ce O O Ce O O Ce O O O O Ga O O O Ce Ce O Ce", "tags": "01100111000100001100110111110001100100111000001010010110000111100011001111121122222111212221111211212221112211212222112211212122112221122211121211111111111111111111111", "positions_angstrom": [[9.02, 7.674, 5.991], [4.477, 6.696, 11.172], [3.331, 5.72, 10.521], [6.569, 7.898, 8.601], [5.704, 0.952, 7.642], [9.078, 10.012, 15.44], [4.74, 6.186, 12.671], [2.782, 1.732, 9.526], [7.184, 9.766, 6.053], [5.627, 4.313, 5.425], [6.888, 3.154, 7.309], [0.523, 2.236, 10.861], [9.786, 10.264, 5.95], [10.114, 6.482, 6.329], [3.222, 9.884, 6.271], [6.782, 3.162, 5.681], [1.693, 9.058, 12.513], [2.14, 6.705, 13.579], [4.653, 4.762, 6.69], [9.652, 3.538, 5.965], [5.781, 6.299, 10.353], [1.857, 9.89, 10.15], [3.261, 10.345, 7.823], [5.369, 2.603, 9.708], [4.208, 0.957, 14.965], [2.005, 6.131, 9.638], [2.689, 6.808, 16.905], [2.171, 8.542, 11.04], [9.175, 4.836, 8.587], [6.327, 1.685, 5.191], [5.993, 0.391, 6.119], [6.933, 10.337, 9.75], [9.204, 0.184, 13.954], [0.166, 2.249, 5.824], [3.303, 5.57, 6.266], [1.288, 7.272, 10.573], [5.41, 5.811, 7.656], [2.508, 6.942, 6.683], [8.202, 1.48, 14.024], [6.791, 2.253, 13.56], [7.627, 8.983, 9.257], [2.224, 7.022, 8.276], [3.272, 8.268, 6.191], [9.987, 6.098, 7.921], [8.67, 9.215, 6.481], [1.891, 0.118, 5.65], [8.369, 8.304, 10.544], [4.352, 3.371, 7.527], [7.106, 3.79, 14.012], [10.084, 5.055, 5.519], [0.534, 0.724, 6.353], [9.529, 4.311, 10.093], [1.067, 7.062, 5.972], [4.302, 0.56, 11.144], [3.609, 0.813, 19.788], [8.748, 9.251, 8.103], [8.274, 3.358, 5.11], [9.363, 3.619, 7.549], [5.638, 2.512, 8.116], [6.562, 1.804, 12.058], [7.924, 8.533, 12.093], [5.52, 1.756, 14.48], [0.466, 3.87, 10.704], [4.597, 10.316, 5.551], [0.81, 0.624, 7.983], [6.348, 6.304, 8.856], [4.074, 2.04, 10.523], [1.508, 8.128, 13.931], [2.168, 0.381, 8.872], [7.698, 5.417, 8.851], [3.759, 8.165, 11.017], [1.364, 4.657, 9.529], [3.944, 5.232, 16.81], [3.77, 3.498, 19.99], [10.478, 0.615, 20.056], [1.916, 0.581, 23.232], [9.133, 7.787, 15.844], [2.342, 8.965, 15.062], [3.665, 6.98, 23.664], [3.665, 9.787, 23.605], [7.164, 9.789, 23.613], [7.167, 1.73, 23.663], [3.666, 4.538, 23.61], [5.466, 0.887, 18.131], [7.219, 3.534, 20.015], [0.093, 3.307, 19.978], [8.905, 4.584, 21.656], [-0.02, 8.051, 14.36], [8.914, 7.306, 21.849], [8.914, 0.584, 23.235], [5.414, 9.832, 21.651], [3.007, 0.988, 13.868], [8.297, 0.761, 18.575], [5.091, 9.91, 19.576], [7.146, 8.137, 15.277], [1.916, 5.832, 23.237], [0.238, 0.739, 13.809], [4.83, 10.026, 15.445], [8.904, 9.833, 21.651], [2.419, 9.282, 17.785], [7.163, 4.54, 23.618], [5.414, 4.584, 21.656], [5.416, 0.582, 23.236], [5.11, 3.703, 17.775], [5.657, 4.644, 19.493], [0.235, 5.789, 19.285], [3.665, 1.728, 23.663], [0.166, 3.168, 22.137], [10.068, 1.888, 18.472], [1.898, 4.486, 19.531], [1.913, 4.58, 21.654], [7.462, 6.062, 19.397], [3.667, 8.418, 22.134], [1.916, 2.053, 21.845], [5.416, 7.305, 21.851], [1.913, 9.828, 21.65], [3.879, 8.401, 16.392], [8.987, 4.807, 19.575], [0.163, 9.788, 23.602], [0.166, 6.98, 23.663], [0.378, 8.57, 19.877], [8.881, 9.724, 12.709], [0.166, 8.417, 22.133], [2.53, 3.963, 17.676], [7.165, 3.173, 22.14], [9.065, 9.635, 19.41], [7.167, 6.982, 23.665], [3.666, 3.169, 22.136], [4.831, 6.805, 15.608], [3.758, 2.172, 18.202], [0.167, 1.729, 23.662], [8.914, 5.834, 23.24], [5.418, 2.056, 21.851], [7.049, 8.833, 19.965], [1.409, 7.348, 18.461], [5.416, 5.833, 23.241], [8.916, 2.057, 21.849], [0.164, 4.538, 23.608], [3.571, 8.757, 20.047], [1.818, 10.311, 19.568], [1.701, 1.535, 18.335], [1.915, 7.302, 21.847], [-0.014, 10.225, 17.777], [7.165, 8.422, 22.137], [3.685, 4.372, 14.99], [3.406, 2.916, 11.714], [8.191, 8.543, 17.712], [6.1, 0.162, 11.331], [2.925, 4.783, 13.128], [0.03, 7.316, 17.1], [2.793, 6.15, 19.372], [6.571, 6.434, 14.244], [6.402, 9.092, 12.242], [10.382, 2.077, 16.385], [6.967, 0.098, 16.701], [9.059, 3.701, 17.921], [5.347, 6.188, 18.178], [8.424, 5.805, 15.616], [3.393, 1.488, 16.278], [6.72, 7.526, 18.464], [8.016, 7.117, 12.857], [7.39, 2.137, 16.425], [5.421, 8.819, 17.807], [8.682, 3.579, 15.746], [1.749, 1.109, 12.165], [0.95, 4.349, 12.177], [1.143, 0.333, 16.169]]}, "run_times": ["melt and quench of 2 cells with the learned potential PET-MAD, 64 runs (167 atoms): 2,063 to 5,001 s each on 4 vCPUs (AMD EPYC, Intel Xeon).", "r²SCAN relaxation, 128 runs (167 atoms): 434 to 13,799 s each on 16 vCPUs (AMD EPYC, Intel Xeon).", "HSE06 single point, 4 runs (167 atoms): 563 to 1,136 s each on 16 vCPUs (AMD EPYC, Intel Xeon)."]}